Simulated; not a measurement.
{"formula": "CuAuO2", "space_group": "C2/m", "property": "plasma frequency and Fermi velocity", "method": {"name": "r²SCAN", "program": "The DFT code and BoltzTraP2 26.3.1", "known_error": "In our tests on 28 metals, its plasma frequencies missed the measured ones by 13% in the median and were mostly too high, most of all in the magnets Fe and FeSn, at 1.7 and 2.6 times the measured."}, "notes": ["BoltzTraP2 interpolated the bands from 1063 irreducible k-points. The sums over the Fermi surface are at 300 K, without spin–orbit coupling. The plasma frequency is Drude's, unscreened. All electrons are taken to have one mean free path λ, which isn't calculated. Correlations that make electrons heavier are left out.", "These are the figures of the magnetic order that is given, and can change much with that order.", "The remaining notes are on the crystal's structure and ground state.", "r²SCAN binds monovalent Cu in oxides too weakly against divalent Cu and the metal, by about 0.1 eV for each Cu atom in our test against measurement. So it makes Cu₂O unstable against CuO and Cu, though the real one is stable.", "Without a U, r²SCAN can turn an insulating oxide or halide with moments into a metal.", "r²SCAN can give a metal moments that are too large, or that the real one lacks, and can choose the wrong order."], "caution": "The crystal's structure or ground state is in some doubt; see the notes after the results.", "structure": {"cell": {"a": 6.045, "b": 2.787, "c": 6.08, "beta": 97.59}, "sites": [["Cu", "2a", 0, 0, 0], ["Au", "2d", 0, 0.5, 0.5], ["O", "4i", 0.4102, 0, 0.1716]], "relaxed_in": "r²SCAN", "starting_structure": "a calculated one from the Materials Project"}, "values": {"plasma_frequency_eV": 2.97, "rms_fermi_velocity_1e5_m_per_s": 2.95, "resistivity_times_mean_free_path_1e-16_ohm_m2": 20.8, "lowest_plasma_frequency_eV": 1.15, "highest_plasma_frequency_eV": 4.58, "resistivity_times_mean_free_path_along_best_axis_1e-16_ohm_m2": 10.6, "resistivity_times_mean_free_path_along_worst_axis_1e-16_ohm_m2": 89.8, "spin_polarisation_of_current_percent": -9}, "ground_state": {"method": "r²SCAN", "program": "dft", "energy_above_hull_meV_per_atom": 24, "magnetic_order": "ferromagnetic", "kind_of_order_is_decided_in_this_method": false}, "notes_on_the_results": {"notes": ["The plasma frequency is 4.58 eV along b, 2.06 along c and 1.15 normal to the bc plane, with a root mean square of 2.97.", "The resistivity times λ is 10.6 × 10⁻¹⁶ Ω m² along b, 25.8 at 2° from c and 89.8 at 2° from the normal to the bc plane, with a harmonic mean of 20.8.", "The mean plasma frequency is 2.01 eV for the majority spin and 2.19 eV for the minority spin, which add in squares. In these sums the two spins have 0.43 and 0.06 states per eV and atom, with root-mean-square velocities of 2.13 and 6.26 × 10⁵ m/s. With one relaxation time, the current's spin polarisation is 9%, in favour of the minority spin.", "The remaining notes are on the crystal's structure and ground state.", "The crystal lies 24 meV per atom above another structure of this formula, one built by analogy with a form of AgCuO₂, in space group P6_3/mmc.", "The magnetic order is undecided, since the lowest states are too close to rank with confidence."]}, "run_times": {"this_property": ["r²SCAN single point with band energies, 3 runs (4 atoms, 4,608 k-points, spin-polarised): from 22 s (bands at 320 k-points) to 32 s (bands at 1,063 k-points) on 16 vCPUs (AMD EPYC), summing to 82 s.", "BoltzTraP2, band interpolation and Boltzmann transport, 2 runs (4 atoms, 4 bands): 8 s (390 irreducible k-points) and 10 s (1,063 irreducible k-points) on 4 vCPUs (AMD EPYC).", "Together these used 23 vCPU-minutes."]}}